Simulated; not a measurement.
{"step": "Mo(HBr)(NH2)Br3* → Mo(NH2)Br3* + HBr*", "face": "β-Mo₂N(001)", "about": "Part of a network of reactions for the thermal atomic layer deposition of Mo2N on itself. The slab was cut from the crystal at rev-vdW-DF2's lattice (a = 4.244, c = 7.987 Å), and is 10.3 Å thick, with its lowest 67% of atoms held and Mo and N outermost. In rev-vdW-DF2 it had the lowest surface energy of 12 endings with the film's own formula, of 8 low-index faces that aren't polar, each in its smallest cell. In rev-vdW-DF2's tests of this slab with Cl, CO and an adatom, a finer k-mesh than the energies' moved an energy of adsorption by up to 0.03 eV (1.3%), a wider cell (where the site was the same) by 0.01 eV (0.4%), and more held layers by 0.01 eV (0.6%), where the percentages are of those energies' mean size. In rev-vdW-DF2 3.5% of the bulk crystal's phonon modes are imaginary, down to 125i cm⁻¹, so it may distort, though this slab didn't. By that functional's static energies this ending would take up more N wherever the film is stable, so a lone fragment here binds to a face that would probably be partly covered. Vibrations are taken on a rigid slab, so by the reduced mass the stretch of a bond to one of its N, other than H's, can be a quarter or more too low. The film is taken to be this form of the crystal, though it may grow in another, or be amorphous.", "method": "Plane-wave PAW DFT in our DFT code. rev-vdW-DF2 made the structures and vibrations, from starts that learned potentials proposed, and r²SCAN+rVV10, optB88-vdW and RPBE are single points on those structures. optB88-vdW is close kin to rev-vdW-DF2, so their agreement shows little, and RPBE has no dispersion, so it binds large fragments too weakly. A star marks what is adsorbed. Each fragment is alone in its cell on a clean face, where a film that grows is crowded and rough. Energies are electronic, with no zero-point energy unless they say so. The slab is Mo72N36, with its lowest 72 atoms held, in a cell of 1.08 nm² by 30 Å, with a dipole correction. Its k-mesh is 2×2 shifted for structures and 3×3 shifted for energies, which are extrapolated from a Gaussian smearing of 0.2 eV. Each energy had a search for lower electronic states. rev-vdW-DF2's also tested for a magnet, and the other methods have spin only where it found one. Wavenumbers are with the slab held still, so by the reduced mass the stretch of a bond to one of its atoms is too low, by up to about half where that atom is much the lighter. Reactants and products are each at their lowest found, and apart, from runs that aren't among those timed here. Atoms count as bonded within 1.22 times the sum of their covalent radii plus 0.1 Å, and hollows of different stacking aren't told apart.", "search": "The learned potential PET-MAD began 18 scans and 40 guesses with the bonds half made, and refined the lowest, which it also tried at 24 other places. Another learned potential climbed from 32 copies of the lowest tops. DFT tried 3 of the lowest paths, and a lower one may exist. Moves between sites and conformers are taken to be faster than the step. One calculator jumped between all these structures, which is the likely cause of any warning on its trajectory's energy.", "known_errors": ["Against 15 barriers of small molecules on Ru, Rh, Ir and NiAl, derived from measurements (three are those of functionals that match molecular beams, one of them RPBE), the mean absolute error was 0.41 eV (46% of the mean size) in rev-vdW-DF2, 0.50 (55%) in r²SCAN+rVV10, 0.35 (39%) in optB88-vdW and 0.16 (18%) in RPBE. On average rev-vdW-DF2 put the 7 from the gas 0.56 eV (77%) too low, the 5 splittings on the surface 0.29 eV (31%) too low and the 3 recombinations 0.28 eV (22%) too high. In rev-vdW-DF2, 29 differences between them of over 0.2 eV (0.87 on average) were 58% off, and 86% had the right sign. So rev-vdW-DF2 missed our pass mark (0.2 eV and 25%, with differences under 50% off and 85% right in sign). RPBE met it. Trends between faces are barely tested. No measured case had a halogen, a precursor or a large ligand, or was on Mo or a silicide.", "In all 26 whole reactions that were checked against tabulated enthalpies (of metal halides, carbonyls and RuO₄), all four methods put the way from the gaseous precursor to the film too far uphill, by a mean 1.6 to 1.9 eV a molecule (47% to 57% of the mean size). Their spread doesn't show this error, and how it's shared among the steps is unknown.", "A random 162 steps were searched again on PET-MAD alone, about three times as hard and from another seed. In rev-vdW-DF2 its top was over 0.1 eV lower (about 14% of a typical barrier) in 24, and that much higher in 11. Only 10 of the lower ones were converged saddles that lead to the products, and those were at most 0.5 eV lower.", "As a test of the program alone, VASP made r²SCAN+rVV10 single points on the same structures for 1099 steps of smaller fragments without spin. Its barriers differed from our DFT code's by a mean 0.004 eV (0.6% of their mean size), and by at most 0.03."], "outcome": "The top is a saddle that was converged on DFT's forces, with a negative curvature along its mode. DFT relaxations from its two sides gave the structures before and after it. Those could stop at 0.05 eV/Å, so either may be a shelf and no true minimum.", "top_above_the_reactants_eV": {"rev-vdW-DF2": 0.23, "r²SCAN+rVV10": 0.22, "optB88-vdW": 0.21, "RPBE": 0.03, "range": "0.20 eV, 116% of their mean size (0.02 eV without RPBE)"}, "reaction_energy_eV": {"rev-vdW-DF2": -0.18, "r²SCAN+rVV10": -0.21, "optB88-vdW": -0.17, "RPBE": -0.12, "range": "0.09 eV, 53% of their mean size (0.04 eV without RPBE)", "signs": "agree"}, "rates": {"about": "By transition-state theory, at kT/h over the highest in free energy of the top and the two sides, with no tunnelling, diffusion or count of equivalent paths. Where two fragments meet, a constant is per site, and is to be multiplied by both coverages. The adsorbate's atoms vibrate harmonically on a rigid slab, with imaginary modes and those under 50 cm⁻¹ raised to that, which understates the entropy of what is loosely bound.", "°C": [200, 300, 400], "forward": {"rev-vdW-DF2_zero_point_change_to_the_top_eV": -0.05, "rev-vdW-DF2_prefactor_over_the_top_at_300_°C_per_s": "1.7e+13", "log10_rate_constant_per_s": {"rev-vdW-DF2": [11.2, 11.6, 11.9], "r²SCAN+rVV10": [11.4, 11.8, 12.0], "optB88-vdW": [11.4, 11.8, 12.0], "RPBE": [13.0, 13.1, 13.1], "range": [1.8, 1.5, 1.2], "range_without_RPBE": [0.2, 0.2, 0.1]}}, "backward": {"rev-vdW-DF2_zero_point_change_to_the_top_eV": -0.04, "rev-vdW-DF2_prefactor_over_the_top_at_300_°C_per_s": "1.5e+13", "log10_rate_constant_per_s": {"rev-vdW-DF2": [9.2, 9.9, 10.4], "r²SCAN+rVV10": [8.9, 9.7, 10.3], "optB88-vdW": [9.4, 10.1, 10.6], "RPBE": [11.6, 11.9, 12.1], "range": [2.7, 2.2, 1.8], "range_without_RPBE": [0.5, 0.4, 0.3]}}}, "in_rev-vdW-DF2": {"apart": {"Mo(HBr)(NH2)Br3*": "Mo to 4 Mo; Br to 1 Mo (×3); N to 1 Mo", "Mo(NH2)Br3*": "Mo to 4 Mo; Br to 1 Mo (×3); N to 1 Mo", "HBr*": "Br to 1 Mo"}, "along_the_path": {"before": {"eV_against_the_top_on_the_structures_mesh": -0.15, "parting_Mo1–Br2_Å": 2.94, "bonded": "Mo to 4 Mo; Br to 1 Mo (×3); N to 1 Mo"}, "top": {"eV_against_the_top_on_the_structures_mesh": 0.0, "parting_Mo1–Br2_Å": 3.64, "bonded": "Mo to 4 Mo; Br to 1 Mo (×3); N to 1 Mo"}, "after": {"eV_against_the_top_on_the_structures_mesh": -0.01, "parting_Mo1–Br2_Å": 3.75, "bonded": "Mo to 4 Mo; Br to 1 Mo (×3); N to 1 Mo"}}, "at_the_top": {"bonds_to_the_slab_Å": {"Mo1–Mo(s)": [2.84, 2.86, 2.94, 2.95], "Br4–Mo(s)": [2.63], "Br5–Mo(s)": [2.63], "Br6–Mo(s)": [2.62], "N7–Mo(s)": [2.12]}, "own_bonds_Å": {"Br2–H3": 1.48, "Mo1–Br4": 2.57, "Mo1–Br5": 2.56, "Mo1–Br6": 2.63, "Mo1–N7": 2.11, "N7–H8": 1.03, "N7–H9": 1.03}, "bader_charge_e": -1.09, "bader_charges_e": {"Mo1": 0.9, "Br2": -0.15, "H3": 0.07, "Br4": -0.48, "Br5": -0.48, "Br6": -0.51, "N7": -1.17, "H8": 0.37, "H9": 0.36}, "work_function_eV": {"clean": 4.15, "with_it": 4.51}, "d_band_centre_of_the_bonded_atoms_when_clean_eV": -0.3, "moment_of_the_cell_μB": 1.1, "largest_move_of_a_slab_atom_Å": 0.14, "wavenumbers_cm-1": "206i 19 23 46 47 60 62 92 98 123 133 133 152 159 171 201 210 230 416 519 651 752 763 1496 2009 3324 3404", "structure_Å": "Mo1 0.00 0.00 1.81; Br2 -0.29 0.28 5.42; H3 0.24 -0.27 4.16; Br4 -1.83 -1.72 2.33; Br5 1.75 1.80 2.33; Br6 1.81 -1.84 2.35; N7 -1.47 1.50 1.96; H8 -1.16 2.37 2.41; H9 -2.34 1.20 2.41; Mo(s) -1.51 -1.43 -0.27; Mo(s) 1.46 1.51 -0.26; Mo(s) -1.46 1.48 -0.16; Mo(s) 1.42 -1.41 -0.21"}}, "doubts": ["Some of these results are doubtful; see the notes after them."], "notes_on_the_results": {"doubts": ["Mo(HBr)(NH2)Br3* has a moment in r²SCAN+rVV10 that differs from rev-vdW-DF2's by over 2 μB, so that energy may include the slab's own magnetism.", "Mo(NH2)Br3* has a moment in r²SCAN+rVV10 that differs from rev-vdW-DF2's by over 2 μB, so that energy may include the slab's own magnetism.", "The top has a moment in r²SCAN+rVV10 that differs from rev-vdW-DF2's by over 2 μB, so that energy may include the slab's own magnetism."]}, "run_times": ["a search for a fragment's poses with the learned potential PET-MAD (117 atoms): 1,251 s on 16 vCPUs (Intel Xeon).", "a search for a step's saddles with the learned potential PET-MAD (117 atoms): 2,110 s on 16 vCPUs (AMD EPYC).", "rev-vdW-DF2 search for a saddle and its ends in our DFT code, with the learned potential PET-MAD choosing the steps, 2 runs (117 atoms): 1,334 to 4,083 s each on 16 vCPUs (AMD EPYC, Intel Xeon).", "rev-vdW-DF2 relaxation of a slab in our DFT code (108 atoms): 56 s on 16 vCPUs (AMD EPYC).", "rev-vdW-DF2 single point on a slab in our DFT code, with a search for lower electronic states, 2 runs (108 atoms): 44 to 733 s each on 16 vCPUs (AMD EPYC, Intel Xeon).", "r²SCAN+rVV10 single point on a slab in our DFT code, with a search for lower electronic states (108 atoms): 206 s on 16 vCPUs (AMD EPYC).", "optB88-vdW single point on a slab in our DFT code, with a search for lower electronic states (108 atoms): 107 s on 16 vCPUs (Intel Xeon).", "RPBE single point on a slab in our DFT code, with a search for lower electronic states (108 atoms): 61 s on 16 vCPUs (AMD EPYC).", "searches for saddles and their ends with a learned potential, and not DFT (117 atoms): 14 s on one shared H100.", "rev-vdW-DF2 single point on a slab in our DFT code, with a search for lower electronic states (117 atoms): 250 s on 32 vCPUs (AMD EPYC).", "r²SCAN+rVV10 single point on a slab in our DFT code, with a search for lower electronic states (117 atoms): 938 s on 32 vCPUs (Intel Xeon).", "optB88-vdW single point on a slab in our DFT code, with a search for lower electronic states (117 atoms): 418 s on 32 vCPUs (AMD EPYC).", "RPBE single point on a slab in our DFT code, with a search for lower electronic states (117 atoms): 198 s on 32 vCPUs (AMD EPYC).", "rev-vdW-DF2 force constants of an adsorbate by finite differences in our DFT code, 2 runs (117 atoms): 1,898 to 1,933 s each on 16 vCPUs (Intel Xeon)."]}